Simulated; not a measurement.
{"step": "Si–H + H in a bond of the channel → bare Si + H₂, in a cell of charge −1", "site": "a dangling bond on Si, backed by three Si", "place": "0.9 Å into the Si from interface 1, the upper (001) face of Si under Al₂O₃", "stack": "Al₂O₃ on Si(001)", "series": ["H that takes the H off one passivated site (at H108, a dangling bond on Si, backed by three Si) in a stack of Al₂O₃ on Si(001), by that H", "the step X–H + H in a bond of the channel → bare X + H₂, in a cell of charge −1 (X is the site's own atom), at the dangling bonds in a stack of Al₂O₃ on Si(001)"], "model": "The clean cell has 255 atoms and is 10.9 × 10.9 Å in the plane. It repeats 17 Å of Si and 15 Å of amorphous Al₂O₃, with no vacuum. The cell is a periodic stack of 17 Å of Si(001), at its own r²SCAN lattice in the plane, and 15 Å of amorphous Al₂O₃, of about 3.2 g/cm³. The channel's two faces have 24 Si–O and 4 Si–H bonds, and 2 Si–Si between their own atoms. The film has just enough oxygen to close every shell. The learned potentials NEP89 and PET-MAD melted the film and cooled it over about 110 ps, with restraints that kept the faces' chosen bonds, the layers and a small dipole, and kept it from crystallising. It was chosen from several such quenches for a clean gap and a weak field in the channel, in r²SCAN. r²SCAN made and undid 12 defects in it, to let it settle, and relaxed its atoms and its period. A real interface has many local structures, and this is only one model. The disorder of so small a cell leaves a built-in field of about 0.7 V/nm in the film, in HSE06, which shifts its levels with depth.", "method": "Plane-wave PAW DFT in our DFT code, with waves that fade out about a cutoff of 510 eV and end at 561, the one k-point (¼, ¼, ¼) and 0.01 eV of Gaussian smearing. A model of springs sketched routes for this step, with its possible partners and the sides from which they meet. A learned potential followed those, and proposed 4 routes. The meta-GGA r²SCAN took a single point at each one's top, and relaxed the ends of each, with all atoms free in a fixed lattice. It ran a climbing-image nudged elastic band of five inner images on 3 of them, and the one with about the lowest top is given, with a preference for the named bonds and for low ends. The screened hybrid HSE06 then relaxed that route's ends and band again. The values in the double range-separated hybrid HISS are single points on HSE06's structures. A charge's periodic images are removed by this study's own solution of Komsa and Pasquarello's model for layered dielectrics. A band edge is the bulk's in the same functional, lined up by the potential in its layer. Every functional's start, top and end were solved with a search for lower electronic states. This is one step at one site of one model, and another mechanism can be lower. The energies have no vibrations, tunnelling or temperature.", "known_errors": "Against 10 measured activation energies of H₂'s reaction with dangling bonds and of the H's loss, with zero-point terms, HSE06 was 0.35 eV off on average (16% of their size). That missed our marks, but beat predicting no change between like cases. The others' mean misses were: HISS 0.36 eV (17%), r²SCAN 0.39 eV (18%). At the Si and Ge of a channel, its barriers counted from H₂ in the gas were on average 0.33 eV too low (21%), and its energies to free an H atom 0.48 eV too high (18%). Some of the measured barriers count from H₂ dissolved in the oxide, which could move that first error by 0.1 eV (6%) either way. Those are all in Si, SiGe, SiC or SiO₂, and no other material's, passivant's or step's energy was checked. This stack's HSE06 barrier for holes from Si into amorphous Al₂O₃, as a mean over its interfaces, is 0.44 eV (14%) under the median of 4 laboratories' measurements, which span 0.8 eV. This stack's HSE06 barrier for electrons from the valence edge of Si into amorphous Al₂O₃, as a mean over its interfaces, is 0.74 eV (22%) under the median of 2 laboratories' measurements. In 162 cases drawn at random, a wider search from another seed found a top over 0.1 eV lower in r²SCAN for 11, by up to 1.05 eV (65% of its barrier). In 124 cases, VASP's r²SCAN barrier on the same structures differed by 0.01 eV on average (0.9%). A site alone was relaxed once from the clean stack's structure, with no search for lower forms. ", "notes": ["In HSE06 Si97 doesn't end bare, but bonded to Al127 too.", "In HSE06 and r²SCAN H257 starts on Si102 alone, and not midway in a bond.", "In r²SCAN another route's end, with the products placed otherwise, lies 0.31 eV under this one's, so the barrier from there is that much higher."], "conventions": "The reaction energy is the end's less the start's. Each is this route's own local minimum, with the reactants or the products side by side, and their lowest form can lie well under it. Atoms keep their numbers in the clean stack, but for added ones and the site's own H, which follow those, and z runs across the layers. Each near atom is given in one periodic image, so a bond may cross the cell's edge. An IAO charge is an atom's charge in our DFT code's intrinsic atomic orbitals. This thin cell's gap is wider than the bulk's, so it can hold a carrier on atoms that it would leave in a thick layer.", "bonds_in_HSE06": {"broken": ["Si97–H256", "Si102–H257", "O113–Al202", "Al157–O234"], "formed": ["Si97–Al127", "Si102–O107", "O112–Al202", "Al202–O234", "H256–H257"]}, "barrier_eV": {"HSE06": 2.06, "HISS": 2.32, "r²SCAN": 1.97}, "reverse_barrier_eV": {"HSE06": 1.12, "HISS": 1.29, "r²SCAN": 1.01}, "reaction_energy_eV": {"HSE06": 0.94, "HISS": 1.03, "r²SCAN": 0.96}, "eV over the neutral dangling bond alone, H₂ in the gas and an electron at the conduction edge of Si": {"start": {"HSE06": -0.83, "HISS": -0.96, "r²SCAN": -0.72}, "top": {"HSE06": 1.23, "HISS": 1.36, "r²SCAN": 1.25}, "end": {"HSE06": 0.11, "HISS": 0.07, "r²SCAN": 0.24}}, "agreement_of_the_functionals": {"spread_of_the_barrier": "0.35 eV, or 17% of HSE06's barrier", "all_give_the_reaction_energy_one_sign": true}, "paths": {"HSE06": {"distance_along_it_angstrom": [0.0, 1.53, 3.21, 4.82, 5.96, 7.3, 8.12], "uncorrected_energy_eV": [0.0, 0.21, 1.07, 2.04, 1.49, 0.99, 0.91], "lengths_angstrom": {"Si94–H257": [3.03, 2.84, 2.57, 2.51, 2.7, 2.88, 2.84], "Si97–Al127": [3.19, 3.23, 3.21, 2.99, 2.71, 2.67, 2.62], "Si97–H256": [1.49, 1.49, 1.5, 1.74, 2.21, 2.44, 2.59], "Si102–O107": [2.7, 2.02, 1.84, 1.76, 1.74, 1.73, 1.72], "Si102–H257": [1.49, 1.52, 1.53, 1.72, 2.21, 2.48, 2.48], "O112–Al202": [2.89, 2.01, 2.01, 2.0, 2.0, 2.02, 2.01], "O113–Al202": [1.83, 1.87, 2.62, 2.93, 2.94, 2.89, 2.9], "Al157–O234": [2.09, 2.25, 2.73, 2.71, 2.71, 2.72, 2.7], "Al202–O234": [2.83, 2.6, 1.91, 1.86, 1.86, 1.85, 1.85], "H256–H257": [4.46, 4.02, 2.76, 1.01, 0.75, 0.75, 0.75]}}, "r²SCAN": {"distance_along_it_angstrom": [0.0, 1.4, 2.85, 4.57, 5.66, 7.6, 7.89], "uncorrected_energy_eV": [0.0, 0.32, 1.04, 1.95, 1.53, 0.93, 0.93], "lengths_angstrom": {"Si94–H257": [3.04, 2.88, 2.57, 2.51, 2.7, 2.88, 2.88], "Si97–Al127": [3.19, 3.19, 3.19, 2.98, 2.73, 2.63, 2.63], "Si97–H256": [1.49, 1.49, 1.5, 1.73, 2.19, 2.51, 2.59], "Si102–O107": [2.73, 2.31, 1.88, 1.77, 1.74, 1.73, 1.73], "Si102–H257": [1.49, 1.5, 1.54, 1.72, 2.21, 2.61, 2.51], "O112–Al202": [2.91, 2.26, 2.02, 2.01, 2.01, 2.01, 2.01], "O113–Al202": [1.83, 1.93, 2.58, 2.94, 2.95, 2.9, 2.91], "Al157–O234": [2.1, 2.55, 2.72, 2.7, 2.7, 2.7, 2.69], "Al202–O234": [2.81, 2.39, 1.92, 1.86, 1.86, 1.85, 1.85], "H256–H257": [4.47, 4.04, 2.87, 1.01, 0.75, 0.75, 0.75]}}}, "hydrogen's_vibrations_in_r²SCAN": {"moving_atoms_with_all_others_held": ["H256", "H257"], "harmonic_modes_per_cm": {"start": [603, 621, 673, 805, 2148, 2168], "top": ["488i", 491, 982, 1059, 1199, 1457], "end": [178, 383, 489, 726, 773, 4235]}, "zero_point_energy_to_add_eV": {"barrier": {"H": -0.114, "D": -0.08}, "reverse_barrier": {"H": -0.099, "D": -0.07}, "reaction_energy": {"H": -0.015, "D": -0.01}}}, "rates": {"about": "Estimates as (kT/h) exp(−barrier/kT), with any zero-point term above, and with no entropy or tunnelling. They are for atoms that already lie as at that end, so the supply of a reactant isn't in them. A barrier under 0.15 eV has none, nor has a path with no top between its ends, or an end that is held or that lies over a dip. The isotope ratio is from the harmonic partition functions of the modes above. An error of 0.1 eV is a factor of 18 at 125 °C, and of 6 at 400 °C.", "forward at 125 °C": {"log10_per_second": {"HSE06": -11.7, "HISS": -15.0, "r²SCAN": -10.6}, "spread_in_decades": 4.4, "rate_over_that_with_D_for_every_moving_H": 3.0}, "forward at 400 °C": {"log10_per_second": {"HSE06": -1.4, "HISS": -3.4, "r²SCAN": -0.7}, "spread_in_decades": 2.7, "rate_over_that_with_D_for_every_moving_H": 2.0}, "reverse at 125 °C": {"log10_per_second": {"HSE06": 0.0, "HISS": -2.2, "r²SCAN": 1.4}, "spread_in_decades": 3.6, "rate_over_that_with_D_for_every_moving_H": 3.7}, "reverse at 400 °C": {"log10_per_second": {"HSE06": 5.5, "HISS": 4.2, "r²SCAN": 6.3}, "spread_in_decades": 2.1, "rate_over_that_with_D_for_every_moving_H": 2.6}}, "electrons_in_HSE06": {"gap of Si, eV": 1.13, "start": {"iao_charges": {"H256": -0.06, "H257": -0.15, "Si97": 0.06, "Si94": -0.04, "Si102": 0.72}}, "top": {"iao_charges": {"H256": 0.03, "H257": -0.14, "Si97": -0.15, "Si94": -0.09, "Si102": 1.0}, "localised orbitals over the valence edge of Si": [{"eV": 0.47, "spin": "both", "filling": 1.0, "largest_shares": {"Si94": 0.15, "Si97": 0.12, "H257": 0.08, "Si93": 0.06}}]}, "end": {"iao_charges": {"H256": -0.02, "H257": 0.07, "Si97": -0.22, "Si94": -0.04, "Si102": 1.03}, "localised orbitals over the valence edge of Si": [{"eV": 0.12, "spin": "both", "filling": 1.0, "largest_shares": {"Si97": 0.26, "Si98": 0.07, "Al127": 0.07, "O216": 0.06}}]}}, "ends_in_HSE06": {"start": [{"atom": "H256", "bonds_angstrom": {"Si97": 1.487}}, {"atom": "H257", "bonds_angstrom": {"Si102": 1.49}}, {"atom": "Si97", "bonds_angstrom": {"H256": 1.487, "Si94": 2.315, "Si91": 2.32, "Si98": 2.39}, "bond_angles_degrees": [103.8, 105.1, 107.4, 108.0, 110.5, 120.8]}, {"atom": "Si94", "bonds_angstrom": {"Si97": 2.315, "Si81": 2.367, "Si86": 2.371, "Si102": 2.394}, "bond_angles_degrees": [90.9, 103.6, 111.5, 111.9, 115.2, 119.5]}, {"atom": "Si102", "bonds_angstrom": {"H257": 1.49, "O113": 1.667, "Si93": 2.34, "Si94": 2.394}, "bond_angles_degrees": [99.9, 100.0, 103.2, 103.5, 120.0, 125.3]}], "end": [{"atom": "H256", "bonds_angstrom": {"H257": 0.751}}, {"atom": "H257", "bonds_angstrom": {"H256": 0.751}}, {"atom": "Si97", "bonds_angstrom": {"Si91": 2.317, "Si94": 2.356, "Si98": 2.376, "Al127": 2.619}, "bond_angles_degrees": [74.5, 101.5, 104.7, 111.9, 115.6, 131.8]}, {"atom": "Si94", "bonds_angstrom": {"Si97": 2.356, "Si81": 2.379, "Si86": 2.379, "Si102": 2.424}, "bond_angles_degrees": [95.8, 101.6, 107.2, 117.0, 117.2, 118.3]}, {"atom": "Si102", "bonds_angstrom": {"O113": 1.602, "O107": 1.723, "Si93": 2.389, "Si94": 2.424}, "bond_angles_degrees": [99.3, 101.4, 103.8, 112.4, 113.6, 125.9]}]}, "near_atoms_in_HSE06_angstrom": {"start": {"H257": [-0.1, 2.56, -0.98], "H256": [1.44, -1.51, 0.02], "Si102": [-1.15, 1.5, -0.93], "O113": [-1.46, 1.33, 0.69], "O245": [-0.77, -1.16, 1.81], "Si94": [-0.11, -0.16, -2.32], "Si97": [1.75, -1.19, -1.4], "O107": [-2.7, -0.65, -0.4], "O205": [1.73, 0.24, 1.88], "Al169": [0.32, -0.19, 2.82], "Al202": [-2.16, -0.28, 1.2], "Al153": [2.5, 1.8, 1.45], "Al127": [3.03, -0.96, 1.51], "O109": [3.55, 0.55, 0.41], "Al161": [-2.08, 2.06, 2.42], "O110": [1.82, 3.24, 0.44], "Si98": [3.47, 0.46, -1.26], "O216": [2.8, -2.66, 1.49], "Si93": [-2.75, 2.46, -2.35], "Si101": [-4.05, -1.51, -0.69], "Si81": [1.26, 1.11, -3.78], "Si86": [-1.47, -1.69, -3.52], "O239": [1.75, 2.82, 2.82], "Si89": [2.72, 2.36, -2.44], "O234": [-2.71, -2.47, 2.9], "Si99": [1.8, 3.98, -1.03], "O112": [-4.67, -1.66, 0.81], "Si91": [2.73, -3.0, -2.45], "Si88": [-1.31, 3.83, -3.62], "Si96": [-0.01, 5.16, -2.08], "Si82": [4.15, -1.69, -3.77], "Al157": [-2.86, -1.84, 4.88]}, "top, those over 0.1 Å from the start": {"H257": [0.0, 0.0, 0.0], "H256": [0.77, -0.66, -0.06], "Si102": [-1.37, 0.8, -0.68], "O113": [-1.47, 1.66, 0.68], "Si94": [0.02, -0.2, -2.5], "O107": [-2.48, -0.5, -0.28], "Al202": [-2.54, -0.9, 1.6], "Al153": [2.4, 1.83, 1.43], "Al127": [2.89, -0.94, 1.39], "O109": [3.47, 0.61, 0.39], "Al161": [-2.02, 2.0, 2.34], "Si93": [-2.58, 2.31, -2.22], "Si101": [-3.9, -1.36, -0.74], "Si81": [1.35, 1.14, -3.85], "Si86": [-1.38, -1.7, -3.63], "O239": [1.6, 2.88, 2.76], "O234": [-2.69, -2.52, 2.5], "O112": [-4.35, -1.4, 0.89], "Si88": [-1.25, 3.75, -3.59], "Al157": [-2.92, -1.76, 5.1]}, "end, those over 0.1 Å from the start": {"H257": [0.67, 1.53, -0.07], "H256": [1.18, 1.17, -0.49], "Si102": [-1.61, 0.87, -0.8], "O113": [-1.33, 1.53, 0.63], "Si94": [0.03, -0.24, -2.2], "Si97": [1.89, -1.24, -1.15], "O107": [-2.6, -0.45, -0.32], "Al202": [-2.54, -0.94, 1.58], "Al153": [2.41, 1.82, 1.4], "Al127": [2.86, -1.02, 1.27], "O109": [3.55, 0.73, 0.38], "Al161": [-1.96, 1.94, 2.32], "O110": [1.87, 3.39, 0.41], "Si101": [-3.97, -1.39, -0.75], "Si86": [-1.35, -1.66, -3.52], "O239": [1.51, 2.85, 2.71], "O234": [-2.64, -2.54, 2.49], "Si99": [1.91, 4.07, -1.07], "O112": [-4.36, -1.45, 0.89], "Al157": [-2.92, -1.79, 5.07]}}, "other_routes_in_r²SCAN": ["Its top lies 0.04 eV under the given one's.", "Its top lies 0.10 eV over the given one's."], "run_times": ["r²SCAN relaxation in our DFT code (255 atoms): 63 s on 16 vCPUs (AMD EPYC).", "r²SCAN single point with a search for lower states in our DFT code, 5 runs (254 to 256 atoms): 123 to 362 s each on 16 vCPUs (AMD EPYC, Intel Xeon).", "sketches of the reaction's routes from a model of springs: 3 s on 2 vCPUs (Intel Xeon).", "searches for saddles and their ends with a learned potential, and not DFT (256 atoms): 42 s on one shared H100.", "r²SCAN single point in our DFT code, 4 runs (256 atoms): 50 to 69 s each on 16 vCPUs (AMD EPYC, Intel Xeon, Intel Xeon 6975P-C).", "r²SCAN relaxation of a reaction's end in our DFT code, 9 runs (254 to 256 atoms): 95 to 213 s each on 16 vCPUs (AMD EPYC, AMD EPYC 9755, Intel Xeon).", "r²SCAN elastic band in our DFT code, 3 runs (256 atoms): 847 to 1,527 s each on 16 vCPUs (AMD EPYC, Intel Xeon).", "HSE06 relaxation in our DFT code (255 atoms): 289 s on 16 vCPUs (AMD EPYC).", "HSE06 single point with a search for lower states in our DFT code, 4 runs (255 to 256 atoms): 433 to 1,153 s each on 32 vCPUs (AMD EPYC, Intel Xeon).", "HSE06 relaxation of a reaction's end in our DFT code, 2 runs (256 atoms): 344 to 359 s each on 16 vCPUs (AMD EPYC, Intel Xeon 6975P-C).", "HSE06 elastic band in our DFT code (256 atoms): 2,138 s on 32 vCPUs (AMD EPYC).", "HSE06 relaxation of a reaction's end in our DFT code (254 atoms): 20 s on one H200.", "HSE06 single point with a search for lower states in our DFT code (254 atoms): 28 s on one H200.", "HISS single point with a search for lower states in our DFT code, 4 runs (255 to 256 atoms): 511 to 855 s each on 32 vCPUs (AMD EPYC, Intel Xeon).", "HISS single point with a search for lower states in our DFT code (254 atoms): 44 s on one H200.", "r²SCAN displacements of hydrogen in our DFT code, 3 runs (256 atoms): 229 to 432 s each on 16 vCPUs (AMD EPYC, Intel Xeon)."]}